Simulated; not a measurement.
{"formula": "EuRh3B", "space_group": "Pm-3m", "property": "Mössbauer parameters", "of": {"nucleus": "151Eu"}, "method": {"name": "r²SCAN", "program": "dft", "known_error": "In our tests its isomer shifts missed 26 measured ones by 1.3 mm/s on average, of a range of 14."}, "notes": ["The parameters are for atoms at rest. Velocities are for the γ ray of 21.54 keV.", "The isomer shift is against EuF₃, from the density at the nucleus by a straight line that is fitted to the measured shifts of 26 sites. It spreads the shifts of Eu(II) about half as widely again as they are measured. For Eu(III) it has held only in oxides and a fluoride. Beside Cl and Br, r²SCAN left that ion partly divalent, and its shift 4 mm/s too low.", "In a metal, Eu that is really trivalent or of intermediate valence can come out too nearly divalent, with a shift that is several mm/s too low.", "The remaining notes are on the crystal's structure and ground state.", "r²SCAN puts Eu's filled 4f levels too high, which narrows the gap of a compound of divalent Eu or closes it, and its volume can be 5% too small. It also binds trivalent Eu too weakly, by about 0.6 eV for each Eu atom beyond its usual error, in our test against measurement.", "r²SCAN can give a metal moments that are too large, or that the real one lacks, and can choose the wrong order."], "structure": {"cell": {"a": 4.218}, "sites": [["Eu", "1a", 0, 0, 0], ["Rh", "3c", 0, 0.5, 0.5], ["B", "1b", 0.5, 0.5, 0.5]], "relaxed_in": "r²SCAN", "starting_structure": "a measured one from the Crystallography Open Database"}, "values": {"sites": {"Eu": {"isomer_shift_mm_per_s": 0.5, "quadrupole_coupling_mm_per_s": 0}}}, "ground_state": {"method": "r²SCAN", "program": "dft", "energy_above_hull_meV_per_atom": 29, "magnetic_order": "ferromagnetic"}, "notes_on_the_results": {"notes": ["No hyperfine field is given, since in our tests at Eu and Gd its contact part was 3 to 8 times the whole measured field."]}, "run_times": {"this_property": ["r²SCAN single point with electric field gradients, 2 runs (5 atoms, spin-polarised): 41 s (2,916 k-points) and 77 s (5,324 k-points) on 4 vCPUs (AMD EPYC)."]}}